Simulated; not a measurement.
{"formula": "Ti2Ta2VB6", "space_group": "Cmmm", "property": "optical response and colour of a metal", "method": {"name": "r²SCAN", "program": "dft", "known_error": "In our tests on 21 metals, its reflectance near 633 nm missed the measured one by 4 percentage points in the median, but by 19 to 28 in copper, TiN and AuAl₂, and in an earlier test by 38 in VN."}, "notes": ["The spectrum is that of independent particles, without local fields or spin–orbit coupling. The free electrons' damping isn't calculated, but taken as 0.1 eV. The transitions between bands are smeared by 0.1 eV, and their lifetimes, which would smooth peaks and dips, are left out.", "A reflectance is a flat surface's at normal incidence, and the colour is that of its mirror reflection in daylight. They and ε are means over polarisations. The film is free-standing and has that mean ε, and the sunlight is AM1.5G. The sphere is far smaller than the wavelength, and a value for a range is a mean over photon energy.", "The lowest plasmon is taken as the first energy at which ε₁ rises through zero with an ε₂ under 2, or under 5 if that zero is sharp. The strongest peak of energy loss can lie far higher. Over 8 eV ε₁ often grazes zero, so the plasmon can be many eV wide, and another zero could have counted. Its energy hasn't been tested against measurement."], "structure": {"cell": {"a": 3.061, "b": 22.33, "c": 3.221}, "sites": [["Ti", "4i", 0, 0.3887, 0], ["Ta", "4j", 0, 0.1921, 0.5], ["V", "2a", 0, 0, 0], ["B", "4i", 0, 0.2725, 0], ["B", "4j", 0, 0.0791, 0.5], ["B", "4j", 0, 0.4616, 0.5]], "relaxed_in": "r²SCAN", "starting_structure": "a calculated one from the Open Quantum Materials Database"}, "values": {"unscreened_plasma_energy_of_free_electrons_eV": 3.5, "least_unscreened_plasma_energy_over_polarisations_eV": 2.57, "polarisation_of_plasmon_and_onset": "along a", "lowest_plasmon_eV": 22.76, "interband_onset_eV": null, "reflectance_percent": {"450 nm": 46, "550 nm": 48, "633 nm": 52, "650 nm": 52}, "permittivity_at_633_nm": {"ε1": 1.6, "ε2": 19}, "interband_ε2": {"0.5 eV": 62, "0.75 eV": 46, "1 eV": 38, "1.25 eV": 34, "1.5 eV": 25, "2 eV": 19, "3 eV": 15, "5 eV": 10}, "colour_CIELAB": {"L*": 75, "a*": 2, "b*": 3, "C*": 4}, "sunlight_absorbed_by_an_opaque_piece_percent": 45, "daylight_through_a_10_nm_film_percent": 27, "width_of_hyperbolic_range_eV": 0.0, "absorption_of_a_small_sphere_in_water_um2_per_um3": {"400 to 700 nm": 14, "700 to 1350 nm": 5.1}, "mean_interband_ε2_from_800_to_2500_nm": 39}, "ground_state": {"method": "r²SCAN", "program": "dft", "energy_above_hull_meV_per_atom": 83, "magnetic_order": "none"}, "notes_on_the_results": {"notes": ["The free electrons' plasma energy is 3.50 eV (4.2 along a, 2.6 along b and 3.6 along c). The plasmon is given for light polarised along a, where the crystal conducts best. That polarisation's ε₁ first rises through zero at 1.72 eV, but with an ε₂ of 17 that is too damped to count as a plasmon. The lowest zero that is sharp, or has little loss, is the plasmon at 22.76 eV.", "For light polarised along a, the ε₂ of the transitions between bands is already over 1 at 0.3 eV, the lowest energy that is looked at, so no onset is given. A clear window, in which it stays under 1 just above the plasmon, is looked for only where the plasmon lies under 5 eV.", "At 633 nm, by axis, ε is 2.2 + 16i along a, −0.85 + 22i along b and 3.5 + 20i along c. Depending on the polarisation, it reflects 48% along a, 56% along b and 51% along c, a contrast of 8 points.", "The absorption of a small sphere of it in water has no strong, clear peak between 0.5 and 5 eV, but rises to 45 μm² per μm³ by 5 eV. The sphere's plasmon needs ε₁ near −3.5 and a small ε₂.", "From 0.3 eV, the lowest energy that is looked at, to 2.25 eV, ε₁ is negative for one polarisation and positive for another, and that is the widest of several such stretches. But to count as hyperbolic it has to be larger in size than ε₂ in both, and no such range is 0.05 eV wide. Within that stretch it comes nearest at 0.46 eV, where ε is −41 + 91i along a, 18 + 78i along b and −20 + 60i along c."]}, "run_times": {"this_property": ["r²SCAN single point with independent-particle optics (11 atoms, 630 k-points, 315-point k-mesh for the optics, 105 bands, k·p interpolation between the k-points): 72 s on 4 vCPUs (Intel Xeon)."]}}